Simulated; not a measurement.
{"formula": "ThNI", "space_group": "P4/nmm", "property": "point defect", "of": {"defect": "interstitial N"}, "method": {"name": "HSE06 supercell at one k-point, with the atoms held where r²SCAN+rVV10 left them after a search in PBEsol, and corrected for its size", "program": "VASP 6.6.1, with our DFT code for the band gap and the permittivities, and pydefect 0.10.1 for the correction", "known_error": "This sort of defect wasn't checked systematically, but donors' levels deeper than 0.1 eV were 0.3 eV from measured ones on average, and anion vacancies' 0.5 eV."}, "notes": ["Charges from +3 to −3 were calculated, in a supercell of 48 atoms whose images lie 11.6 Å apart. There, at one k-point, VASP relaxed 24 defect structures with PBEsol, and then, with r²SCAN+rVV10, the best at each charge that the defect held. A relaxation stops, often at its first step in the second functional, once it is predicted to gain under 4 meV more in the first or 8 meV in the second, and that gain is counted. One that runs out of steps may have up to 50 meV left. The size correction (after Kumagai and Oba) uses a static permittivity of 7 to 22 by axis.", "Only a few of its possible places were calculated, so a lower one may have been missed. Only the nearest neighbours are listed, so longer bonds may be left out.", "The remaining notes are on the crystal's structure and ground state.", "The gap in r²SCAN+rVV10 is typically 20 to 30% too narrow, by our tests.", "With spin–orbit coupling a gap in r²SCAN+rVV10 is usually too narrow, so it needn't be nearer the real one than the gap without."], "caution": "Some of these results are doubtful; see the notes after them.", "values": {"host_band_gap_eV": 3.71, "stable_charges": [3, 1, -1, -3], "further_charges_may_be_stable": true, "transition_levels": [{"charges": "+3/+1", "above_valence_band_eV": 1.07, "below_conduction_band_eV": 2.64}, {"charges": "+1/-1", "above_valence_band_eV": 1.39, "below_conduction_band_eV": 2.32}, {"charges": "-1/-3", "above_valence_band_eV": 3.46, "below_conduction_band_eV": 0.25}]}, "structure": {"origin_choice": 2, "cell": {"a": 4.108, "c": 9.267}, "sites": [["Th", "2c", 0.25, 0.25, 0.1227], ["N", "2a", 0.75, 0.25, 0], ["I", "2c", 0.25, 0.25, 0.6643]], "relaxed_in": "r²SCAN+rVV10", "starting_structure": "a calculated one from the Materials Project"}, "ground_state": {"method": "r²SCAN+rVV10", "program": "our DFT code", "energy_above_hull_meV_per_atom": 0, "magnetic_order": "none"}, "notes_on_the_results": {"notes": ["VASP then ran HSE06 on eight of the defect's structures and on the perfect cell, with the atoms held. Those are the states that were stable in r²SCAN or might become so, and the hybrid hasn't tested any other charge. The valence-band top is the perfect cell's highest level, moved by r²SCAN's step from its k-point to the true top, and the gap of 3.7 eV is HSE06's by our DFT code. These values leave out spin–orbit coupling, which narrows the ground state's gap by 0.24 eV.", "As the Fermi level rises through the gap, the defect's charge goes from +3 to +1, then −1, then −3. (+3/+1) lies 1.07 eV above the valence-band top and 2.64 eV below the conduction-band bottom. It takes more than one electron at once (negative U), and there the charge +2 lies 0.36 eV higher. (+1/−1) lies 1.39 eV above the valence-band top and 2.32 eV below the conduction-band bottom. It takes more than one electron at once, but there the charge 0 lies 0.01 eV higher, so near that a negative U isn't shown. (−1/−3) lies 3.46 eV above the valence-band top and 0.25 eV below the conduction-band bottom. It takes more than one electron at once (negative U), and there the charge −2 lies 0.45 eV higher.", "Counting from the valence-band top, the study from r²SCAN+rVV10's energies, in the same gap, has (+3/+1) at 0.99 eV; (+1/0) at 1.32 eV; (0/−1) at 1.35 eV; (−1/−3) at 3.36 eV.", "At a charge of −3, it has 2 Th at 2.11 Å, and 2 I atoms have moved 0.7 to 0.8 Å away from it. At a charge of −1, it has 1 N at 1.47 Å. At a charge of +1, it has 1 N at 1.29 Å. At a charge of +3, it has 2 N at 1.33 Å, and one Th atom has moved 0.8 Å away from it.", "At a charge of +3, HSE06 leaves a force of 1.7 eV/Å, net of any in the perfect cell, on an atom, so that state might gain up to some tenths of an eV by relaxing.", "Much of the conduction-band bottom lies on Th, whose 5f levels r²SCAN+rVV10 misplaces, so the defect's levels are less sure than usual. So near the conduction-band bottom, and at so high a charge, (−1/−3) may not lie in the gap at all, given the error of the correction for the cell's size.", "HSE06 often makes so wide a gap too narrow, by a few tenths of an eV or, in the widest, by over 2 eV, so levels may lie further from one edge or both than is given, and one just inside the true gap may be missed."]}, "run_times": {"this_property": ["Our DFT code, r²SCAN single point, 2 runs (6 atoms): 3 s (64 k-points) and 8 s (256 k-points) on 4 vCPUs (Intel Xeon).", "Our DFT code, r²SCAN single point with band energies, 3 runs (6 atoms): from 4 s (64 k-points, bands at 10 k-points) to 9 s (64 k-points, bands at 55 k-points) on 4 vCPUs (Intel Xeon), summing to 18 s.", "Our DFT code, HSE06 single point with band energies (6 atoms, 36 k-points, bands at 2 k-points): 18 s on 16 vCPUs (Intel Xeon).", "Our DFT code, r²SCAN DFPT Γ-point phonons, permittivity and Born charges with their ground state (6 atoms, 64 k-points, 64-point k-mesh for the field's response in a reduced basis): 2.0 min on 4 vCPUs (Intel Xeon).", "pydefect, finite-size charge corrections, 40 runs: 2 to 5 s each on 4 vCPUs (AMD EPYC), summing to 96 s.", "Its runs, timed or not, include those on the perfect crystal, and the semilocal search for the defect's structures."]}}